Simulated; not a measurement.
{"series": "Loss of an alkene from X in BeX2, in the gas", "what_changes": "the ligand X", "about": "These values are gathered from the members' own records, and the series may have further members that aren't given here. A pair of members is compared in the methods that have both. The methods disagree on it if two put it in opposite orders, each by more than any stated margin, and it's otherwise too close to tell if one is within that margin. Signs are counted likewise. A percentage is null where the mean size is within the margin. Agreement between methods doesn't show that they're right.", "quantities": [{"quantity": "the reaction's enthalpy at 298 K, in kJ/mol", "methods_and_checks": ["Single points, in Gaussian bases, on PBE0-D3(BJ) structures, with shared vibrational and spin–orbit terms. CCSD(T) is in a triple-zeta basis, with MP2's correction to quadruple zeta. A member may never have been made. The check that follows covers only the members that are marked as within it. On 16 measured enthalpies of reductive elimination (of H2, CH4, SiH4 or a halogen, mostly from groups 13 and 14), ωB97M-V is off by a mean of 11 kJ/mol (3.7%), and passes the marks that were set beforehand."], "members": [{"member": "Be(NEtMe)2 (X = NEtMe, ethylmethylamido)", "ωB97M-V": 81.9, "PBE0-D3(BJ)": 96.8, "r²SCAN-D4": 88.3, "ωB97M(2)": 84.1, "CCSD(T)": 78.4}, {"member": "Be(NEt2)2 (X = NEt2, diethylamido)", "ωB97M-V": 76.1, "PBE0-D3(BJ)": 90.6, "r²SCAN-D4": 81.3, "ωB97M(2)": 78.7, "CCSD(T)": 73.5}, {"member": "Be(OEt)2 (X = OEt, ethoxo)", "ωB97M-V": 50.6, "PBE0-D3(BJ)": 64.7, "r²SCAN-D4": 57.9, "ωB97M(2)": 51.2, "CCSD(T)": 45.3}, {"member": "Be(OiPr)2 (X = OiPr, isopropoxo)", "ωB97M-V": 56.1, "PBE0-D3(BJ)": 65.8, "r²SCAN-D4": 61.0, "ωB97M(2)": 57.4, "CCSD(T)": 52.6}, {"member": "Be(OtBu)2 (X = OtBu, tert-butoxo)", "ωB97M-V": 59.2, "PBE0-D3(BJ)": 64.2, "r²SCAN-D4": 61.6, "ωB97M(2)": 61.0, "CCSD(T)": 56.8}], "agreement": {"margin": 4.0, "all methods": {"on_each_member's_sign": {"agree": 5, "disagree": 0}, "on_each_pair's_order": {"agree": 7, "disagree": 0, "too_close_to_tell": 3}}, "PBE0-D3(BJ) against ωB97M-V": {"on_each_member's_sign": {"agree": 5, "disagree": 0}, "on_each_pair's_order": {"agree": 7, "disagree": 0, "too_close_to_tell": 3}, "mean_difference": 11.6, "mean_absolute_difference_as_percent_of_the_mean_size": 18.0, "mean_absolute_difference_in_changes_between_members_as_percent_of_their_mean_size": 29.8}, "r²SCAN-D4 against ωB97M-V": {"on_each_member's_sign": {"agree": 5, "disagree": 0}, "on_each_pair's_order": {"agree": 7, "disagree": 0, "too_close_to_tell": 3}, "mean_difference": 5.24, "mean_absolute_difference_as_percent_of_the_mean_size": 8.1, "mean_absolute_difference_in_changes_between_members_as_percent_of_their_mean_size": 13.7}, "ωB97M(2) against ωB97M-V": {"on_each_member's_sign": {"agree": 5, "disagree": 0}, "on_each_pair's_order": {"agree": 9, "disagree": 0, "too_close_to_tell": 1}, "mean_difference": 1.7, "mean_absolute_difference_as_percent_of_the_mean_size": 2.6, "mean_absolute_difference_in_changes_between_members_as_percent_of_their_mean_size": 5.9}, "CCSD(T) against ωB97M-V": {"on_each_member's_sign": {"agree": 5, "disagree": 0}, "on_each_pair's_order": {"agree": 9, "disagree": 0, "too_close_to_tell": 1}, "mean_difference": -3.46, "mean_absolute_difference_as_percent_of_the_mean_size": 5.3, "mean_absolute_difference_in_changes_between_members_as_percent_of_their_mean_size": 8.1}}}, {"quantity": "the saddle point's enthalpy over the separate reactants at 298 K, in kJ/mol", "methods_and_checks": ["Single points, in Gaussian bases, on PBE0-D3(BJ) structures, with shared vibrational and spin–orbit terms. CCSD(T) is in a triple-zeta basis, with MP2's correction to quadruple zeta. A member may never have been made. The check that follows covers only the members that are marked as within it. A check on 9 measured activation energies (of β-hydride elimination from alkyls of B, Al and Ga, and of the decay of SiH4, Si2H6 and GeH4) missed its marks, as only 5 gave a saddle in PBE0. With ωB97M-V added for such saddles, 9 of the same cases give one, and ωB97M-V is off by a mean of 10 kJ/mol (6.3%), and most on Si2H6, whose saddle lies under its products. Its changes between like molecules are 83% off, and too few are clear for a verdict."], "members": [{"member": "Be(NEtMe)2 (X = NEtMe, ethylmethylamido)", "ωB97M-V": 294.2, "PBE0-D3(BJ)": 288.9, "r²SCAN-D4": 284.8, "ωB97M(2)": 295.9, "CCSD(T)": 294.0}, {"member": "Be(NEt2)2 (X = NEt2, diethylamido)", "ωB97M-V": 286.8, "PBE0-D3(BJ)": 281.5, "r²SCAN-D4": 277.4, "ωB97M(2)": 288.7, "CCSD(T)": 287.6}, {"member": "Be(OEt)2 (X = OEt, ethoxo)", "ωB97M-V": 267.8, "PBE0-D3(BJ)": 266.0, "r²SCAN-D4": 252.5, "ωB97M(2)": 269.0, "CCSD(T)": 272.5}, {"member": "Be(OiPr)2 (X = OiPr, isopropoxo)", "ωB97M-V": 262.9, "PBE0-D3(BJ)": 259.3, "r²SCAN-D4": 244.1, "ωB97M(2)": 264.2, "CCSD(T)": 269.1}, {"member": "Be(OtBu)2 (X = OtBu, tert-butoxo)", "ωB97M-V": 255.8, "PBE0-D3(BJ)": 250.1, "r²SCAN-D4": 234.2, "ωB97M(2)": 257.3, "CCSD(T)": 263.8}], "agreement": {"margin": 4.0, "all methods": {"on_each_member's_sign": {"agree": 5, "disagree": 0}, "on_each_pair's_order": {"agree": 9, "disagree": 0, "too_close_to_tell": 1}}, "PBE0-D3(BJ) against ωB97M-V": {"on_each_member's_sign": {"agree": 5, "disagree": 0}, "on_each_pair's_order": {"agree": 10, "disagree": 0}, "mean_difference": -4.34, "mean_absolute_difference_as_percent_of_the_mean_size": 1.6, "mean_absolute_difference_in_changes_between_members_as_percent_of_their_mean_size": 9.4}, "r²SCAN-D4 against ωB97M-V": {"on_each_member's_sign": {"agree": 5, "disagree": 0}, "on_each_pair's_order": {"agree": 10, "disagree": 0}, "mean_difference": -14.9, "mean_absolute_difference_as_percent_of_the_mean_size": 5.4, "mean_absolute_difference_in_changes_between_members_as_percent_of_their_mean_size": 33.6}, "ωB97M(2) against ωB97M-V": {"on_each_member's_sign": {"agree": 5, "disagree": 0}, "on_each_pair's_order": {"agree": 10, "disagree": 0}, "mean_difference": 1.52, "mean_absolute_difference_as_percent_of_the_mean_size": 0.6, "mean_absolute_difference_in_changes_between_members_as_percent_of_their_mean_size": 1.8}, "CCSD(T) against ωB97M-V": {"on_each_member's_sign": {"agree": 5, "disagree": 0}, "on_each_pair's_order": {"agree": 9, "disagree": 0, "too_close_to_tell": 1}, "mean_difference": 3.9, "mean_absolute_difference_as_percent_of_the_mean_size": 1.5, "mean_absolute_difference_in_changes_between_members_as_percent_of_their_mean_size": 21.6}}}]}